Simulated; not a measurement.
{"formula": "Zn2PN3", "space_group": "Cmc2_1", "property": "relaxed structure and ground state", "method": {"name": "revPBE", "program": "dft", "in_general": "The crystal is relaxed with density functional theory in a plane-wave PAW code, using revPBE, a GGA functional, with spin. DFT starts from a learned potential's guess (PET-MAD or PET-OMat) where that lies near the starting structure, and from the starting structure too where the guess goes far. A few collinear magnetic orders are tried wherever a moment survives, and the relaxation keeps the starting symmetry unless such an order lowers it. All this is at 0 K, for perfectly ordered crystals, without zero-point energy, spin–orbit coupling, a Hubbard U or long-range dispersion forces."}, "structure": {"cell": {"a": 9.471, "b": 5.537, "c": 5.012}, "sites": [["Zn", "8b", 0.1649, 0.1584, 0], ["P", "4a", 0, 0.3409, 0.4846], ["N", "4a", 0, 0.3819, 0.8304], ["N", "8b", 0.1442, 0.1966, 0.4033]], "relaxed_in": "revPBE", "starting_structure": "a calculated one from the Materials Project", "before_relaxation": {"space_group": "Cmc2_1", "cell": {"a": 9.332, "b": 5.45, "c": 4.93}, "sites": [["Zn", "8b", 0.1648, 0.1592, 0], ["P", "4a", 0, 0.3404, 0.4871], ["N", "4a", 0, 0.3821, 0.8326], ["N", "8b", 0.1441, 0.1962, 0.4048]]}}, "values": {"volume_Å3_per_atom": 10.95, "density_g_per_cm3": 5.15, "formation_energy_eV_per_atom": -0.216, "band_gap_eV": 2.39, "least_direct_gap_eV": 3.12, "magnetic_order": "none"}, "notes_on_the_results": {"notes": ["Relaxed Zn₂PN₃: space group Cmc2_1, 12 atoms in the primitive cell, 10.95 Å³ per atom, 5.15 g/cm³", "Neighbours: Zn has 4 N (1 at 2.03, 2 at 2.04 and 1 at 2.17 Å) [ZnN₄ tetrahedron, angles 105 to 114°]. P has 4 N (2 at 1.63, 1 at 1.72 and 1 at 1.75 Å). N1 has 2 P at 1.72 and 1.75 Å (124° apart) and 2 Zn at 2.17 Å. N2 has 1 P at 1.63 Å and 3 Zn (1 at 2.03 and 2 at 2.04 Å). The shortest Zn–Zn distance is 3.06 Å.", "Formation energy: −0.216 eV per atom, from hcp Zn (space group P6_3/mmc), black P (space group Cmce; measured enthalpies usually start from red P or else from white P, which lies higher) and N₂ molecules.", "Magnetism: no moments survive from a start with parallel spins.", "Band gap (revPBE): 2.39 eV, indirect, from a point near k = (0, 0.67, 0) to Γ. The least direct gap is 3.12 eV, at Γ. Here k is in the reciprocal axes of the conventional cell."]}, "run_times": {"this_calculation": ["revPBE single point, 2 runs (12 atoms): 14 s (72 k-points, spin-polarised) and 18 s (288 k-points) on 4 vCPUs (Intel Xeon).", "revPBE relaxation (12 atoms, 72 k-points, 7 steps): 14 s on 4 vCPUs (Intel Xeon).", "revPBE single point with band energies, 3 runs (12 atoms, 72 k-points): from 6 s (bands at 11 k-points) to 19 s (bands at 92 k-points) on 4 vCPUs, summing to 32 s.", "Together these used 5.2 vCPU-minutes."]}}